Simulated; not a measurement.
{"film": "amorphous InGaZnO₄", "defect": "one added H", "method": "Plane-wave PAW DFT in VASP 6.6.1, with the potentials In_d, Ga_d_GW, Zn, O and H, at 450 eV, in a periodic amorphous cell of about 72 metal atoms, made self-consistent at the one k-point (¼, ¼, ¼). Each run begins with a rough one in PBEsol, which in a charged cell gives a BRMIX warning, as it starts from neutral atoms. Every run is a single point at a structure that r²SCAN relaxed in our DFT code, in a cell that a learned potential had quenched. A defect's structure is a minimum from a search about one site. It needn't be the lowest there, nor its charge the stable one. The cell has one defect for about 100 O, and a uniform background cancels any charge. Its O are matched to the perfect film's by the least movement, which also names any vacant site, and a distance from the defect is from the nearest of that site and its H. r²SCAN and LAK are meta-GGAs, and HSE06 is a screened hybrid. A quadrupole coupling, as NMR sees it, is C_Q = eQV_zz/h, where V_zz is the largest principal value in size of the electric field gradient at the nucleus, with the atoms at rest and no spin. η is that tensor's asymmetry, from 0 to 1, and near 1 the sign of C_Q means little. Q is 2.85783 for ²H, −25.58 for ¹⁷O, 772 for ¹¹⁵In, 107 for ⁷¹Ga and 122 for ⁶⁷Zn, in mb (Pyykkö, Mol. Phys. 116, 1328, 2018), the last good to 8%. The cores are frozen, so their polarisation is left out. The atoms described are any H, any hydroxyl's O, the nearest metal to any H on metal and, where electrons are trapped, the nearby metal or pair of metals whose spheres gain most s electrons in r²SCAN. Beside an H, those must also match the metals that hold the electrons in our DFT code. If that leaves no O or no metal, the most changed one is added, which is that within 4 Å whose 1s level the defect moves most, up or down. In, Ga and Zn count as bonded to O within 2.65, 2.35 and 2.5 Å, and to H within 2.45, 2.2 and 2.25, and H to O within 1.3.", "film's_making": "The film is modelled by 8 cubic, periodic and stoichiometric cells of 168 atoms, with no surface and no hydrogen of their own. A learned potential cooled each from a melt, at 10 K/ps from 1,900 to 700 K, at no pressure. r²SCAN relaxed the cells to zero pressure, though a cube keeps a shear stress of about 1 GPa, and aged them: it put a vacancy (neutral, and +2) or a proton at each O, or a hydride beside each metal atom, relaxed, undid that and relaxed again, and kept any form that was over 0.04 eV lower with no O–O or metal–metal bond. A wider search can still find lower ones. A sputtered or ALD film isn't made so, and its structure may differ.", "known_errors": "Against PySCF's r²SCAN with all electrons in 11 small molecules, the gradients at In, Ga and Zn were on average 10 to 12% too small with the usual potentials, and 2 to 4% with semicore ones, which free the next s and p shells. With either they were about 4% too small at O, and 3% too large at H. In four cells of amorphous InGaZnO₄, semicore potentials raised In's by 10%, Ga's by 9% and Zn's by 4%. No value here is corrected for that. In five defects' cells with the usual potentials, a cutoff of 600 eV or four k-points moved an element's in r²SCAN by under 1% on average. No larger cell was tried, and no second code has repeated a film.", "lab_check": "Against seven measured couplings of Zn, Ga and O in crystalline oxides and hydroxides, r²SCAN's median miss was 20%, which misses our bar of 15%, LAK's 20% and HSE06's 18%. r²SCAN's were 20 to 26% too small at three Ga, 43% at the one Zn, and up to 17% too large at three O. With semicore potentials, which we tried afterwards, its median miss was 18%. We found none at In or H, or in a film.", "series": "Quadrupole couplings: added H atoms in amorphous InGaZnO₄", "cell": {"name": "cell 6, site 166", "atoms_with_no_defect": "In24 Ga24 Zn24 O96", "side_Å": 12.75, "film's_density_g/cm³": 5.84}, "charge": "+1", "hydrogen_is": "a hydroxyl", "atoms_within_4_Å_of_the_defect_or_described_below,_by_their_numbers_in_this_cell,_xyz_in_Å": "H 168: 0.00 0.00 0.00; O 107: 0.26 0.83 0.48; O 114: -0.01 -1.53 -0.95; Ga 24: 0.60 0.40 2.37; Zn 49: -1.26 2.28 0.25; Zn 57: 1.19 -2.34 0.45; O 85: -1.41 1.71 -1.54; In 8: 1.88 1.62 -1.10; O 108: 1.99 -0.88 1.72; O 139: -3.06 -0.01 0.43; Zn 48: 1.57 -1.63 -2.11; In 5: -2.72 0.10 -1.66; Ga 27: -1.31 -2.91 -1.14; O 83: 2.17 0.18 -2.67; O 116: 3.19 1.25 0.48; O 94: -1.02 1.56 2.95; O 153: -1.64 -3.00 0.79; O 166: 2.95 -1.86 -0.59; O 155: -0.07 -0.96 3.42; Ga 43: 3.60 -0.57 0.65; O 126: -0.07 3.68 0.87; In 0: -2.93 0.84 2.38; O 146: 0.97 2.96 -2.30", "nuclei": [{"nucleus": "²H of atom 168", "is": "a hydroxyl's H", "neighbours_(and_how_many_O_each_metal_has)": "nearest O at 0.996 and 1.80 Å; its O has Ga at 1.96 Å (5 O), Zn at 2.12 Å (4 O), In at 2.40 Å (5 O)", "C_Q_MHz": {"r²SCAN": 0.207, "LAK": 0.205, "HSE06": 0.207}, "η": {"r²SCAN": 0.05, "LAK": 0.05, "HSE06": 0.05}}, {"nucleus": "¹⁷O of atom 107", "is": "a hydroxyl's O", "neighbours_(and_how_many_O_each_metal_has)": "Ga at 1.96 Å (5 O), Zn at 2.12 Å (4 O), In at 2.40 Å (5 O); H at 0.996 Å", "from_the_defect_Å": 1.0, "in_the_perfect_film": "Ga at 1.84 Å (5 O), Zn at 1.97 Å (4 O), In at 2.10 Å (4 O)", "moved_from_there_Å": 0.22, "in_the_perfect_film_in_r²SCAN": {"C_Q_MHz": -5.41, "η": 0.95}, "C_Q_MHz": {"r²SCAN": 4.73, "LAK": 4.84, "HSE06": 4.79}, "η": {"r²SCAN": 0.93, "LAK": 1.0, "HSE06": 0.91}}, {"nucleus": "⁷¹Ga of atom 24", "is": "the most changed metal within 4 Å", "neighbours": "O at 1.84, 1.90, 1.96, 2.00 and 2.07 Å; nearest metal Zn at 2.94 Å", "from_the_defect_Å": 2.48, "in_the_perfect_film": "O at 1.84, 1.85, 1.93, 2.02 and 2.16 Å; nearest metal Zn at 2.95 Å", "moved_from_there_Å": 0.05, "in_the_perfect_film_in_r²SCAN": {"C_Q_MHz": -23.1, "η": 0.43}, "C_Q_MHz": {"r²SCAN": -12.2, "LAK": -12.4, "HSE06": -12.7}, "η": {"r²SCAN": 0.6, "LAK": 0.59, "HSE06": 0.61}}], "other_atoms_within_4_Å": {"columns": "the atom (and its neighbours), its distance from the defect in Å, C_Q in MHz in the perfect film in r²SCAN, the same here in r²SCAN, LAK and HSE06, and η here in r²SCAN", "rows": ["O 114 (GaZn2) 1.80 -3.24 -2.44 -2.24 -2.57 0.37", "Zn 49 (4 O) 2.62 25.5 29.9 30.5 30.2 0.72", "Zn 57 (5 O) 2.66 15.4 13.5 13.9 13.8 0.34", "O 85 (InGaZn) 2.69 4.94 5.17 4.82 5.37 0.44", "In 8 (5 O, was 4 O) 2.72 -284 -376 -373 -400 0.50", "O 108 (Ga2Zn2) 2.77 -1.87 -2.11 -2.04 -2.22 0.34", "O 139 (In3) 3.09 4.42 4.44 4.04 4.76 0.37", "Zn 48 (4 O) 3.09 19.5 17.2 17.5 17.4 0.44", "In 5 (5 O) 3.18 294 257 255 275 1.00", "Ga 27 (5 O) 3.38 21.8 20.3 20.4 20.9 0.25", "O 83 (In2Zn2) 3.44 -1.83 -1.60 -1.44 -1.73 0.86", "O 116 (In2GaZn) 3.46 3.39 3.72 3.57 3.86 0.56", "O 94 (In2GaZn) 3.49 4.27 4.30 4.12 4.46 0.51", "O 153 (In3Ga) 3.51 -2.51 -2.75 -2.65 -2.79 0.74", "O 166 (InGaZn2) 3.53 3.64 3.34 3.11 3.52 0.25", "O 155 (In2GaZn) 3.55 3.76 3.77 3.60 3.93 0.72", "Ga 43 (5 O) 3.71 16.6 16.2 16.3 16.9 0.54", "O 126 (InGaZn) 3.78 -3.15 3.32 3.15 3.43 0.80", "In 0 (6 O) 3.87 -182 -174 -172 -184 0.48", "O 146 (InGaZn) 3.87 4.67 4.85 4.48 5.08 0.85"]}, "run_times": ["r²SCAN ground state, with core levels and field gradients, in VASP, 2 runs (168 to 169 atoms): 497 to 748 s each on 16 vCPUs (AMD EPYC, Intel Xeon).", "LAK ground state, with core levels and field gradients, in VASP (169 atoms): 1,201 s on 16 vCPUs (AMD EPYC).", "HSE06 ground state, with core levels and field gradients, in VASP (169 atoms): 3,569 s on 16 vCPUs (Intel Xeon)."]}